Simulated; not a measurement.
{"material": "amorphous Sb₂₄Ge₁₈S₅₈", "nominal_atomic_percent": {"Ge": 18.0, "S": 58.0, "Sb": 24.0}, "how_its_cells_were_made": "A learned potential (a NEP) cooled 6 melts of about 100 atoms (starting temperature 1200 K) at 0.7 K/ps, under 0.3 GPa, and another, PET-MAD, annealed them. VASP, in r²SCAN+rVV10 without spin, then relaxed each glass's atoms and volume at 0 K. The melts were cooled under a load, which was chosen to bring six trial glasses near their measured densities. So fast a quench leaves more disorder than a real glass has, and the composition may really crystallise or unmix.", "cells": 6, "density": {"method": "The volume that VASP's r²SCAN+rVV10 gave after the learned potential's quench.", "known_error": "It was about 4% under the measured density in 32 chalcogenide glasses and films.", "g_per_cm3": 3.66}, "thermal_conductivity": {"method": "Calculated by the harmonic theory of Allen and Feldman, in r²SCAN+rVV10 without spin, by our plane-wave PAW DFT code. That relaxed each cell's atoms again at its volume, to 0.003 eV/Å, and found its force constants by perturbation theory, at 300 eV and Γ. They were interpolated to 4×4×4 wavevectors, with the long-ranged forces of the Born charges. A mode's diffusivity sums its couplings to the others by the heat flux, and we gave that sum's delta function a Gaussian's standard deviation of 0.51 to 0.53 meV, which is four spacings of the lower half of the modes. The modes have Bose–Einstein statistics, and the structure is frozen at every temperature. Anharmonicity, the long free paths of sound waves, any electrons' heat and a film's interfaces are left out.", "known_error": "It usually reads low, and it failed its check on changes. For about 35 chalcogenide glasses and films at room temperature, it gave a median of about 0.75 of the measured value, and 0.6 to 1.15 for eight in ten. Most bulk selenides read about 0.7, as did Ge₂Sb₂Te₅, the best-measured film, while one laboratory's films and two Te-rich glasses mostly read high. It followed the changes among bulk Ge–Ga–Se glasses, but among like tellurides it did worse than assuming none. Other temperatures are unchecked, and many such glasses soften or crystallise below 600 K.", "numerical_tests": "In tests on about ten chalcogenide cells, another k-point moved the value at 300 K by up to 4%, and the recommended 500 eV by about 1% at most. Leaving out the Born charges' forces lowered it by 2 to 6%. VASP's force constants, with our own sum, gave 7% more in one cell. Twice the atoms moved GeSe₂'s by −1 ± 3%.", "at_300_k_w_per_m_k": 0.176, "its_standard_error_over_the_cells": 0.003, "by_cell_at_300_k_w_per_m_k": {"1": 0.186, "2": 0.174, "3": 0.164, "4": 0.179, "5": 0.173, "6": 0.179}, "thermal_diffusivity_at_300_k_mm2_per_s": 0.129, "by_temperature_w_per_m_k": {"100 K": 0.144, "150 K": 0.16, "200 K": 0.168, "250 K": 0.173, "300 K": 0.176, "400 K": 0.179, "500 K": 0.18, "600 K": 0.181}}, "minimum_thermal_conductivity": {"method": "Cahill and Pohl's formula, for comparison, with the speeds of sound from Voigt's averages of VASP's r²SCAN+rVV10 elastic constants. For those a learned potential proposed how the ions follow a strain.", "known_error": "It reads high. For about 35 chalcogenides, the value at 300 K was a median 1.3 times the measured one, and 1.1 to 2.1 for eight in ten. Such cells' Young's moduli average about 14% under the measured ones, so the speeds are probably a little low.", "longitudinal_and_transverse_speeds_km_per_s": [2.63, 1.44], "at_300_k_w_per_m_k": 0.33, "at_high_temperature_w_per_m_k": 0.34}, "thermodynamics": {"method": "Our harmonic sums over the same r²SCAN+rVV10 modes of our DFT code, at constant volume.", "known_error": "They weren't checked against measurements. They leave out anharmonicity, expansion, the glass transition and the configurational entropy.", "heat_capacity_j_per_g_k": {"100 K": 0.238, "150 K": 0.301, "200 K": 0.338, "250 K": 0.36, "300 K": 0.374, "400 K": 0.388, "500 K": 0.396, "600 K": 0.4}, "vibrational_entropy_at_300_k_j_per_k_and_mole_of_atoms": 34.9, "zero_point_energy_mev_per_atom": 35.6}, "vibrations": {"method": "Our sums over the same harmonic r²SCAN+rVV10 modes and Allen–Feldman diffusivities of our DFT code, with the cells pooled. A participation ratio is 1 where all atoms share a mode's energy equally.", "known_error": "They weren't checked against measurements. In four cells of various glasses, VASP's wavenumbers agreed within about 5 cm⁻¹ (root mean square). So small a cell describes the lowest band poorly, and overstates a localised mode's participation ratio.", "columns": ["per cent of the modes", "their mean diffusivity in mm²/s", "per cent of the conductivity at 300 K", "their mean participation ratio at Γ", "per cent of the infrared intensity at Γ, by the Born charges of every cell"], "by_wavenumber_per_cm": {"0 to 50": [11.0, 0.362, 34.0, 0.35, 1.3], "50 to 100": [18.8, 0.19, 30.1, 0.38, 4.7], "100 to 150": [17.9, 0.105, 15.6, 0.34, 8.2], "150 to 200": [11.3, 0.061, 5.6, 0.22, 9.8], "200 to 250": [4.9, 0.047, 1.8, 0.08, 12.4], "250 to 300": [9.3, 0.068, 4.7, 0.13, 23.9], "300 to 350": [12.2, 0.053, 4.5, 0.13, 17.0], "350 to 400": [10.5, 0.045, 3.1, 0.13, 17.1], "400 to 450": [3.9, 0.026, 0.6, 0.09, 5.6]}}, "dielectric_response": {"method": "Perturbation theory in r²SCAN+rVV10 by our DFT code, on one shifted k-point, with the ions' part from the harmonic modes at Γ. One soft mode can dominate that part in a cell, so these are medians over every cell.", "known_error": "These weren't checked against measurements, and defect levels in a quenched cell's gap can inflate them. In 99 chalcogenide cells the electronic constant was a median 6% above that of a method in VASP, and the static one 9%. In cells 1 and 4, the program warned that the k-points may be too few for this response.", "electronic_dielectric_constant": 7.28, "static_dielectric_constant": 16.0, "mean_born_charges_e": {"Ge": 2.51, "S": -1.79, "Sb": 2.43}}, "run_times": ["r²SCAN+rVV10 relaxation, perturbation theory with a field and Allen–Feldman sums in our DFT code, 6 runs (100 atoms): 566 to 739 s each on 16 vCPUs (AMD EPYC)."]}